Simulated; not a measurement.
{"formula": "TlBi2PuO8", "space_group": "C2/m", "property": "relaxed structure and formation energy", "method": {"name": "r²SCAN", "program": "dft", "known_error": "On compounds of Pa to Cm in our tests, with or without rVV10, it missed over 50 measured formation enthalpies by 0.07 to 0.08 eV per atom and 147 volumes by 2.2% on average."}, "notes": ["A learned potential took the relaxation's first steps, and DFT finished it. No distortion of lower symmetry was looked for, except any that an order of spins or orbitals brings, so the crystal may be unstable against one.", "The values with spin–orbit coupling rest on a further run, with no atom moved and the spins started along c. All the others leave it out. With Pa to Cm we haven't tested the coupling's effect on the formation energy against measurement, and it can differ much between functionals and between programs.", "The hull is built from a list of measured and predicted phases of these elements, in the same method. Most of those were relaxed by a learned potential and then loosely by DFT, which in a few left the potential's cell as it was.", "In our tests the cohesive energies of Th to Cm missed by up to 1 eV per atom.", "Without spin–orbit coupling, which lowers free atoms of Tl, Pb, Bi and Po, the cohesive energy is too high.", "The density takes Pu's mass number as 244.", "A label such as O1 counts that element's sites, in the structure's order.", "Our list of phases has no other structure of this formula, so none was compared.", "A partly filled 5f shell has several states in r²SCAN, and a calculation can end in one that is up to 0.1 eV per atom above the lowest, with another gap and another ranking of the magnetic orders.", "The moments on plutonium are the spins alone, without the orbital moment, which opposes the spin and is usually as large or larger. The real moments on plutonium, and their order, may be quite different, or they may vanish.", "Plutonium has no stable isotope, so this crystal is radioactive.", "Its gap is called direct or indirect in the zone of the magnetic cell, which is twice as large as the crystal's primitive cell and folds its bands. r²SCAN puts the filled 5f levels of plutonium too high and the empty ones too low, so the real gap may be much wider than r²SCAN's, as it was by 1.5 to 2 eV in our tests of three dioxides.", "r²SCAN can choose the wrong magnetic order, or give one to a crystal that really has none."], "values": {"formation_energy_eV_per_atom": -1.538, "energy_above_hull_meV_per_atom": 79, "cohesive_energy_eV_per_atom": 4.26, "band_gap_eV": 0.48, "gap_is_direct": false, "least_direct_gap_eV": 0.61, "density_g_per_cm3": 8.64, "volume_Å3_per_atom": 15.92, "magnetic_order": "antiferromagnetic", "kind_of_order_is_decided_in_this_method": true, "net_moment_μB_per_formula_unit": 0.0, "formation_energy_with_spin_orbit_eV_per_atom": -1.496, "band_gap_with_spin_orbit_eV": 0.39, "dimensions_of_bonding": 3, "is_polar": false, "nearest_neighbours_Å": {"Pu–O": 1.86, "Tl–O": 2.02, "Bi–O": 2.13}, "neighbours": {"Tl": "6 O (2 at 2.02, 2 at 2.51 and 2 at 2.60 Å, the nearest two 180° apart)", "Bi": "6 O (5 at 2.13 to 2.35 and 1 at 2.72 Å)", "Pu": "6 O (2 at 1.86, 2 at 2.04 and 2 at 2.16 Å) [PuO₆ octahedron, uneven bonds, angles 84 to 96°]", "O1": "1 Tl at 2.02 Å and 2 Bi at 2.35 Å", "O2": "1 Pu at 2.04 Å and 2 Bi at 2.34 Å", "O3": "1 Pu at 1.86 Å, 1 Tl at 2.60 Å and 1 Bi at 2.72 Å", "O4": "1 Bi at 2.13 Å, 1 Pu at 2.16 Å and 1 Tl at 2.51 Å"}, "shortest_distances_of_other_pairs_Å": {"Tl–Pu": 3.66, "Bi–Bi": 3.67, "Tl–Bi": 3.95, "Bi–Pu": 3.95}, "lowest_mixture_of_other_formulas": [{"formula": "Bi2PuO6", "space_group": "Pca2_1", "share_of_atoms": 0.75, "formation_energy_eV_per_atom": -1.937, "structure_is_by_analogy": true}, {"formula": "Tl2O3", "space_group": "Ia-3", "share_of_atoms": 0.208, "formation_energy_eV_per_atom": -0.783, "structure_is_from": "the Materials Project"}, {"formula": "O2", "space_group": "C2/m", "share_of_atoms": 0.042, "formation_energy_eV_per_atom": -0.028, "structure_is_from": "the Materials Project"}], "energy_above_that_mixture_meV_per_atom": 79}, "structure": {"cell": {"a": 7.48, "b": 6.984, "c": 7.319, "beta": 92.07}, "sites": [["Tl", "2a", 0, 0, 0], ["Bi", "4i", 0.4784, 0, 0.7492], ["Pu", "2c", 0, 0, 0.5], ["O", "4g", 0, 0.2896, 0], ["O", "4h", 0, 0.2918, 0.5], ["O", "4i", 0.1669, 0, 0.3183], ["O", "4i", 0.194, 0, 0.7265]], "relaxed_in": "r²SCAN", "before_relaxation": {"source": "a calculated one from the Alexandria database", "space_group": "C2/m", "cell": {"a": 7.476, "b": 7.094, "c": 7.325, "beta": 90.8}, "sites": [["Tl", "2a", 0, 0, 0], ["Bi", "4i", 0.4862, 0, 0.7466], ["Pu", "2c", 0, 0, 0.5], ["O", "4g", 0, 0.2903, 0], ["O", "4h", 0, 0.2933, 0.5], ["O", "4i", 0.1762, 0, 0.3104], ["O", "4i", 0.1887, 0, 0.7153]]}}, "notes_on_the_results": {"notes": ["Through its 6 O, Tl shares edges with 2 Pu, and corners with 8 Bi. Through its 6 O, Bi shares edges with 2 Bi, and corners with 4 Tl and 4 Pu. Through its 6 O, Pu shares edges with 2 Tl, and corners with 8 Bi.", "The formation energy is relative to hcp Tl, rhombohedral Bi, distorted δ-Pu (not its usual form, antiferromagnetic in r²SCAN, unlike the real metal) and O₂ molecules.", "Spin–orbit coupling changes the gap by at most a third, and on average narrows the direct gaps by under a third of the least one, so the bands are taken not to be inverted by it."]}, "run_times": {"relaxation_and_ground_state": ["The learned potential PET-OMat, first guess at the structure, which DFT may not use (12 atoms): 12 s on 4 vCPUs (AMD EPYC).", "r²SCAN single point, 5 runs (12 atoms): from 16 s (100 k-points, light settings) to 53 s (96 k-points, spin-polarised, light settings) on 4 vCPUs (Intel Xeon), summing to 3.6 min.", "r²SCAN single point, 15 runs (spin-polarised): from 18 s (24 atoms, 48 k-points, light settings) to 98 s (24 atoms, 54 k-points, light settings) on 16 vCPUs (Intel Xeon), summing to 9.9 min.", "r²SCAN relaxation (12 atoms, 96 k-points, spin-polarised, 16 steps): 86 s on 16 vCPUs (Intel Xeon).", "r²SCAN single point with band energies, 3 runs (24 atoms, spin-polarised): from 27 s (32 k-points, bands at 13 k-points) to 95 s (96 k-points, bands at 116 k-points) on 16 vCPUs (Intel Xeon), summing to 2.8 min.", "r²SCAN+SOC single point with band energies, 2 runs (24 atoms, 32 k-points): 3.0 min (bands at 13 k-points) and 30 min (with a search for the band edges over many further k-points) on 16 vCPUs (Intel Xeon).", "Together these used 13 vCPU-hours."]}}